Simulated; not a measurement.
{"formula": "La2MgNbO6", "space_group": "P2_1/c", "property": "electric field gradients and quadrupole couplings", "method": {"name": "r²SCAN", "program": "dft", "known_error": "In our tests on 74 crystals, none a known magnet or with a U, 83 quadrupole couplings lay typically 10% from the measured ones, but small ones can be far off, and in four salts with nearly degenerate d orbitals Fe's Mössbauer splittings were mostly 1.6 to 3 times too large."}, "notes": ["The gradients are for atoms at rest. Vzz is the tensor's principal value of largest size. A coupling is the size of eQVzz/h, for the isotope's tabulated quadrupole moment Q (Stone, IAEA, INDC(NDS)-0833, 2021). A site's number counts its element's sites in the structure's order.", "The gradients are those of the magnetic state, whose order, uneven filling of the orbitals or slight distortion can give a site a gradient or an asymmetry that the structure's symmetry forbids. Where it makes a site's atoms differ, the largest is given. An NQR line leaves out the hyperfine field of that order, which would split it.", "The remaining notes are on the crystal's structure and ground state.", "r²SCAN can choose the wrong magnetic order, or give one to a crystal that really has none."], "caution": "Some of these results are doubtful; see the notes after them.", "values": {"sites": {"La": {"Vzz_1e21_V_per_m2": -11.3, "asymmetry": 0.41, "isotope": "139La", "quadrupole_coupling_size_MHz": 56.4, "highest_NQR_line_MHz": 11.9}, "Mg": {"Vzz_1e21_V_per_m2": -0.22, "asymmetry": 0.96, "isotope": "25Mg", "quadrupole_coupling_size_MHz": 1.04, "highest_NQR_line_MHz": 0.276}, "Nb": {"Vzz_1e21_V_per_m2": -9.4, "asymmetry": 0.07, "Vzz_axis": "at 53° to its shortest bond (to O)", "isotope": "93Nb", "quadrupole_coupling_size_MHz": 72.7, "highest_NQR_line_MHz": 12.1}, "O1": {"Vzz_1e21_V_per_m2": 1.08, "asymmetry": 0.14, "isotope": "17O", "quadrupole_coupling_size_MHz": 0.668, "highest_NQR_line_MHz": 0.2}, "O2": {"Vzz_1e21_V_per_m2": -0.98, "asymmetry": 0.89, "isotope": "17O", "quadrupole_coupling_size_MHz": 0.604, "highest_NQR_line_MHz": 0.163}, "O3": {"Vzz_1e21_V_per_m2": -0.48, "asymmetry": 0.43, "isotope": "17O", "quadrupole_coupling_size_MHz": 0.299, "highest_NQR_line_MHz": 0.087}}}, "structure": {"cell": {"a": 5.682, "b": 5.663, "c": 9.807, "beta": 125.52}, "sites": [["La", "4e", 0.2433, 0.0525, 0.7513], ["Mg", "2a", 0, 0, 0], ["Nb", "2d", 0.5, 0, 0.5], ["O", "4e", 0.1639, 0.1981, 0.4587], ["O", "4e", 0.2418, 0.7093, 0.4478], ["O", "4e", 0.3405, 0.0119, 0.2517]], "relaxed_in": "r²SCAN", "starting_structure": "a calculated one from the Materials Project"}, "ground_state": {"method": "r²SCAN", "program": "dft", "energy_above_hull_meV_per_atom": 32, "magnetic_order": "ferromagnetic", "kind_of_order_is_decided_in_this_method": false}, "notes_on_the_results": {"notes": ["Among the atoms of Nb, Vzz lies along 2 different directions.", "By Löwdin's projections, Nb's d orbitals hold 3.26 electrons, and dxy + dx²−y² − (dxz + dyz)/2 − dz² is −0.53, with z along the axis of Vzz. These counts move charge from anions to cations, so they compare only between sites with like neighbours, and to about 0.03 electron. A positive imbalance makes Vzz more positive, but uneven p orbitals, which aren't counted, often outweigh it.", "Where the asymmetry is near 1, Vzz's sign and axis say little.", "The remaining notes are on the crystal's structure and ground state.", "The magnetic order is undecided, since the lowest states are too close to rank with confidence.", "The gap depends on the order: in r²SCAN and on the same k-points, another state, with opposed spins and no net moment, has a gap that is 0.09 eV wider.", "Without a U, the gap in r²SCAN of a compound with moments on an open d shell can be several times too narrow."]}, "run_times": {"this_property": ["r²SCAN single point with electric field gradients (20 atoms, 160 k-points, spin-polarised): 32 s on 16 vCPUs (AMD EPYC).", "r²SCAN single point (20 atoms, 160 k-points, spin-polarised): 38 s on 16 vCPUs (AMD EPYC).", "Together these used 19 vCPU-minutes."]}}